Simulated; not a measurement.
{"formula": "YPt2Ga2", "space_group": "P4/nmm", "property": "Bader charges", "method": {"name": "r²SCAN, with Bader's analysis of the density", "program": "our DFT code", "known_error": "In our tests on over 100 crystals, our DFT code's and VASP's mean charges of an element differed by 0.01 e in the median, and by about 0.3 e at most, in perchlorates, where our DFT code's match a calculation with all the electrons."}, "notes": ["Sites are numbered by element in the order of the structure's list, and are given only where an element's atoms differ by 0.05 e or more.", "A Bader charge is not an oxidation state: in a salt it's usually smaller, and in an alloy it also counts how the atoms share the space.", "Our own script averages the atoms' charges, and gives any maximum of the density on a bond between two like atoms of a non-metal or metalloid to those atoms.", "Electrons between the atoms, as in an electride, count as an atom's unless the density has a maximum there.", "The values leave out spin–orbit coupling."], "values": {"mean_charges_e": {"Y": 1.85, "Pt": -1.36, "Ga": 0.43}, "charges_of_unlike_sites_e": {"Pt1": -0.97, "Pt2": -1.74}, "mean_basin_volumes_Å3": {"Y": 15.5, "Pt": 24.0, "Ga": 13.8}}, "structure": {"origin_choice": 2, "cell": {"a": 4.121, "c": 10.747}, "sites": [["Y", "2c", 0.25, 0.25, 0.2548], ["Pt", "2a", 0.75, 0.25, 0], ["Pt", "2c", 0.25, 0.25, 0.6389], ["Ga", "2b", 0.75, 0.25, 0.5], ["Ga", "2c", 0.25, 0.25, 0.8655]], "relaxed_in": "r²SCAN", "starting_structure": "a calculated one from the Alexandria database"}, "ground_state": {"method": "r²SCAN", "program": "our DFT code", "energy_above_hull_meV_per_atom": 5, "magnetic_order": "none"}, "run_times": {"this_property": ["Our DFT code, r²SCAN single point with Bader charges (10 atoms, 486 k-points): 24 s on 4 vCPUs (AMD EPYC)."]}}